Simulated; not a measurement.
{"formula": "C30H15IN9", "space_group": "P1", "property": "magnetic ground state among collinear orders", "method": {"name": "r²SCAN+rVV10", "program": "dft", "known_error": "On insulators without a U in our tests, it told rightly whether a magnet has a net moment or is an antiferromagnet in 124 of 135, missed measured ordered moments by 0.4 μB on average, and gave an order to 9 of 22 that really have none. Its competing phases and elements may have used any of our builds. Put on one zero, their energies agreed within 0.13 meV per atom in nine of ten, but about one magnetic run in fifty ended in another state."}, "notes": ["The moments are spins alone, and a site's is that within a sphere whose radius is about 0.4 of its atom's shortest bond.", "A label such as C1 counts that element's sites, in the structure's order.", "The values leave out spin–orbit coupling."], "caution": "Some of these results are doubtful; see the notes after them.", "structure": {"cell": {"a": 6.92, "b": 7.53, "c": 13.548, "alpha": 77.39, "beta": 82.79, "gamma": 70.24}, "sites": [["C", "1a", 0, 0, 0], ["C", "1a", 0.003, 0.8098, 0.0062], ["C", "1a", 0.0369, 0.0492, 0.089], ["C", "1a", 0.0629, 0.9535, 0.4282], ["C", "1a", 0.1198, 0.633, 0.3482], ["C", "1a", 0.2432, 0.8019, 0.4429], ["C", "1a", 0.2741, 0.639, 0.4027], ["C", "1a", 0.3314, 0.1868, 0.6143], ["C", "1a", 0.3582, 0.4221, 0.6999], ["C", "1a", 0.3673, 0.2306, 0.705], ["C", "1a", 0.4072, 0.0916, 0.7944], ["C", "1a", 0.4102, 0.9009, 0.7954], ["C", "1a", 0.4429, 0.1361, 0.8861], ["C", "1a", 0.448, 0.7644, 0.8813], ["C", "1a", 0.4789, -0.0001, 0.9723], ["C", "1a", 0.4834, 0.8091, 0.9729], ["C", "1a", 0.5249, 0.6684, 0.062], ["C", "1a", 0.5446, 0.4753, 0.0646], ["C", "1a", 0.5524, 0.7148, 0.1533], ["C", "1a", 0.724, 0.1052, 0.3604], ["C", "1a", 0.7818, 0.4923, 0.551], ["C", "1a", 0.8149, 0.7365, 0.6291], ["C", "1a", 0.8293, 0.5431, 0.6369], ["C", "1a", 0.8786, 0.4067, 0.7272], ["C", "1a", 0.8841, 0.2143, 0.7318], ["C", "1a", 0.9184, 0.4577, 0.8161], ["C", "1a", 0.9236, 0.0829, 0.8196], ["C", "1a", 0.94, 0.7867, 0.3365], ["C", "1a", 0.9583, 0.3264, 0.9038], ["C", "1a", 0.9606, 0.1344, 0.909], ["H", "1a", 0.0317, 0.0843, 0.4567], ["H", "1a", 0.3591, 0.8133, 0.4855], ["H", "1a", 0.381, 0.8638, 0.7271], ["H", "1a", 0.4175, 0.5218, 0.413], ["H", "1a", 0.4413, 0.28, 0.8876], ["H", "1a", 0.4479, 0.6208, 0.8803], ["H", "1a", 0.5048, 0.0381, 0.0409], ["H", "1a", 0.633, 0.112, 0.432], ["H", "1a", 0.6397, 0.0836, 0.304], ["H", "1a", 0.7631, 0.2368, 0.3343], ["H", "1a", 0.8131, 0.7898, 0.296], ["H", "1a", 0.8563, 0.1712, 0.6651], ["H", "1a", 0.9178, 0.6028, 0.8136], ["H", "1a", 0.9268, 0.9372, 0.8216], ["H", "1a", 0.9879, 0.3688, 0.9704], ["N", "1a", 0.0064, 0.6536, 0.0091], ["N", "1a", 0.0697, 0.0901, 0.1615], ["N", "1a", 0.2993, 0.1515, 0.54], ["N", "1a", 0.348, 0.5811, 0.6939], ["N", "1a", 0.5635, 0.3152, 0.0675], ["N", "1a", 0.5729, 0.7569, 0.2278], ["N", "1a", 0.7412, 0.4471, 0.4816], ["N", "1a", 0.8006, 0.8968, 0.6221], ["N", "1a", 0.9156, 0.9424, 0.3759], ["I", "1a", 0.1516, 0.4065, 0.2758]], "relaxed_in": "r²SCAN+rVV10", "starting_structure": "a measured one from the Crystallography Open Database"}, "values": {"magnetic_order": "antiferromagnetic", "kind_of_order_is_decided_in_this_method": true, "net_moment_μB_per_formula_unit": 0.0, "site_moments_μB": {"C1": [0.02, -0.02], "C10": [0.01, -0.01], "C11": [0.02, -0.02], "C14": [0.01, -0.01], "C15": [0.01, -0.01], "C16": [0.01, -0.01], "C17": [0.07, -0.07], "C18": [0.01, -0.01], "C19": [0.01, -0.01], "C21": [0.01, -0.01], "C22": [0.01, -0.01], "C23": [0.06, -0.06], "C25": [0.01, -0.01], "C26": [0.01, -0.01], "C30": [0.01, -0.01], "N1": [0.01, -0.01], "N2": [0.01, -0.01], "N3": [0.01, -0.01], "N4": [0.01, -0.01], "N5": [0.03, -0.03], "N6": [0.03, -0.03], "N7": [0.03, -0.03], "N8": [0.03, -0.03]}, "list_of_orders": [{"order": "the ground state's order (spins opposed in all of the C17–C23 pairs at 6.00 Å, all of the C17–C17 pairs at 6.97 Å and all of the C17–C23 pairs at 8.09 Å)", "energy_meV_per_magnetic_atom": -4.2}, {"order": "spins opposed in none of the C17–C23 pairs at 6.00 Å, all of the C17–C17 pairs at 6.97 Å and none of the C17–C23 pairs at 8.09 Å", "energy_meV_per_magnetic_atom": -4.1}, {"order": "spins opposed in none of the C17–C23 pairs at 6.00 Å, all of the C17–C17 pairs at 6.97 Å and all of the C17–C23 pairs at 8.09 Å", "energy_meV_per_magnetic_atom": -3.6}, {"order": "parallel spins", "energy_meV_per_magnetic_atom": 0}]}, "ground_state": {"method": "r²SCAN+rVV10", "program": "dft", "energy_above_hull_meV_per_atom": 381}, "notes_on_the_results": {"notes": ["By their coarse meshes of k-points, the list's energies can be several meV off.", "Its volume ends 6% smaller than in the measured structure from which it began. The calculation leaves out thermal and zero-point expansion.", "Spins are opposed in all of the C17–C23 pairs at 6.04 Å and in all of the C17–C17 pairs at 6.92 Å. Each spin is spread over several atoms or lies between them. The spin density's absolute value adds up to 1.40 μB per formula unit, and the moments within atomic spheres, without their signs, to 0.47. The state that counts as parallel spins has a net moment of 1.00 μB per formula unit, though part of that state's own spin density is opposed, so that its absolute value adds up to 1.52.", "This is the lowest state found from 16 collinear starts. The list's distances and energies, per magnetic atom, are from rougher runs with fewer k-points, on the structure relaxed from parallel spins. With the two compared states relaxed and with the full k-points, this state lies 4.1 meV per magnetic atom below parallel spins. Most of the moment lies outside the spheres of the atoms that count as magnetic, so these energies aren't couplings between those atoms' spins. The list leaves out the starts that lost their opposed spins, or that were compared only on other k-points, and some higher states. The atoms that count as magnetic here are 7% of the C.", "The ground state's band edges weren't searched for again with spin–orbit coupling, so its gap with that may be too wide.", "In r²SCAN+rVV10, a gap as narrow as this crystal's is often half the real one, or less.", "Another opposed order of its spins, which wasn't relaxed, may lie as low, and would have somewhat different moments and bands."]}}